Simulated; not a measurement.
{"formula": "K3NiNp2O9", "space_group": "P-3m1", "property": "band gap", "method": {"name": "HSE06, without phonons or spin–orbit coupling", "program": "dft", "known_error": "We have no test on such magnets, and in our tests on four magnetic dioxides of actinides HSE06 missed the measured gap by 0.3 eV on average."}, "notes": ["Whether the gap is direct is judged in the zone of the magnetic cell, which is twice as large as the crystal's primitive cell and folds its bands.", "HSE06 can hold up moments and open a false gap in a compound that is really a metal, as many with one d electron or a mixed valence are.", "HSE06 with spin–orbit coupling isn't set up here for magnets.", "Spin–orbit coupling, which is left out, splits a partly filled f shell, and may change this gap markedly.", "The remaining notes are on the crystal's structure and ground state.", "A partly filled 5f shell has several states in r²SCAN, and a calculation can end in one that is up to 0.1 eV per atom above the lowest, with another gap and another ranking of the magnetic orders.", "The ground state's moments on neptunium are the spins alone, without the orbital moments that spin–orbit coupling brings. The real moments on neptunium, and their order, may be quite different, or they may vanish.", "r²SCAN+U can choose the wrong magnetic order, or give one to a crystal that really has none."], "caution": "Some of these results are doubtful; see the notes after them.", "values": {"band_gap_eV": 1.23, "gap_type": "indirect", "least_direct_gap_eV": 1.36, "band_gap_with_spin_orbit_eV": null, "sizes_of_the_largest_moments_within_atomic_spheres_μB": {"Ni": 1.71, "Np": 1.07}}, "structure": {"cell": {"a": 5.822, "c": 7.16}, "sites": [["K", "1a", 0, 0, 0], ["K", "2d", "1/3", "2/3", 0.342], ["Ni", "1b", 0, 0, 0.5], ["Np", "2d", "1/3", "2/3", 0.8208], ["O", "3e", 0.5, 0, 0], ["O", "6i", 0.17, 0.83, 0.6691]], "relaxed_in": "r²SCAN+U (U = 2.4 eV on Ni)", "starting_structure": "a calculated one from the Alexandria database"}, "ground_state": {"method": "r²SCAN+U", "program": "dft", "energy_above_hull_meV_per_atom": 66, "band_gap_eV": 0.0, "band_gap_with_spin_orbit_eV": 0.0, "magnetic_order": "antiferromagnetic"}, "notes_on_the_results": {"notes": ["HSE06's run for the gap ends with other moments than the ground state's: the net moment per formula unit goes from 0.00 to 1.00 μB.", "The structure was relaxed as a metal's, since r²SCAN+U leaves it no gap.", "The remaining notes are on the crystal's structure and ground state.", "The ground state's Fermi level lies less than 0.1 eV above a gap of about 0.4 eV, with 2 electrons between them for every 30 atoms, and less than 0.1 eV below a gap of about 1.4 eV, with 2 holes between them for every 30 atoms. r²SCAN puts the filled 5f levels of neptunium too high and the empty ones too low, which can close a gap.", "The crystal comes out as a metal with its U, which suits insulators: a U favours moments, and an order of charges or orbitals that would open a gap can be missed."]}, "run_times": {"this_property": ["HSE06 single point with band energies, 3 runs (30 atoms, 50 k-points, spin-polarised): from 6.9 min (bands at 5 k-points) to 15 min (bands at 4 k-points) on 32 vCPUs (Intel Xeon), summing to 37 min.", "PBEsol+U single point, 4 runs (30 atoms, 9 k-points, spin-polarised): 19 to 48 s each on 4 vCPUs (Intel Xeon), summing to 1.8 min.", "PBEsol+U search for the lowest filling of the orbitals (30 atoms, 9 k-points, spin-polarised, light settings): 73 s on 4 vCPUs (Intel Xeon).", "Together these used 20 vCPU-hours."]}}